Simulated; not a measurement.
{"formula": "CoF2", "space_group": "P4_2/mnm", "property": "the elastic constants, and the bulk, shear and Young's moduli", "method": {"name": "small strains, starting from the crystal as relaxed in r²SCAN", "program": "our DFT code", "run_in": "r²SCAN", "as_run": ["Our DFT code strained the relaxed crystal, in r²SCAN."], "in_general": "The cell is strained slightly along each independent direction, its atoms are relaxed, and the elastic constants are read from the stresses, in the ground state's own method and magnetic order. The moduli are Hill's means for a dense polycrystal at 0 K. They say how a perfect crystal gives at first, and nothing of when it yields or breaks. Our DFT code, VASP or ABINIT gives the forces and stresses, and our own scripts fit the constants to them. Outside our DFT code they also relax the atoms, and they correct VASP's stress for its cutoff."}, "notes": ["Our DFT code strained the relaxed crystal, in r²SCAN."], "caution": "Some of these results are doubtful; see the notes after them.", "values": {"bulk_modulus_in_GPa": 119, "shear_modulus_in_GPa": 34, "Young's_modulus_in_GPa": 94}, "structure": {"cell": {"a": 4.663, "c": 3.185}, "sites": [["Co", "2a", 0, 0, 0], ["F", "4f", 0.3039, 0.3039, 0]], "relaxed_in": "r²SCAN", "starting_structure": "a measured one from the Crystallography Open Database"}, "notes_on_the_results": {"notes": ["Elastic constants in GPa (atoms relaxed under strains of about 1%, x along a and y in the plane of a and b): C₁₁ = 130, C₁₂ = 113, C₁₃ = 97.3, C₃₃ = 210, C₄₄ = 37.6, C₆₆ = 91.8.", "A polycrystal, by Hill's mean: bulk modulus 119 GPa, shear modulus 34.5 GPa, Young's modulus 94.3 GPa, Poisson's ratio 0.37. The crystal is so anisotropic that the mean is only a rough guide, since Reuss's and Voigt's bounds put the shear modulus between 24.7 and 44.2 GPa."]}, "run_times": {"this_calculation": ["Our DFT code, r²SCAN relaxation in a fixed cell for the elastic constants, 2 runs (6 atoms, 250 k-points, spin-polarised, 3 steps): 47 to 50 s each on 16 vCPUs (Intel Xeon).", "Our DFT code, r²SCAN relaxation in a fixed cell for the elastic constants, 3 runs (6 atoms, 250 k-points, spin-polarised): from 12 s (1 step) to 28 s (4 steps) on 4 vCPUs (AMD EPYC), summing to 62 s.", "Together these used 30 vCPU-minutes."]}}